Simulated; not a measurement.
{"subject": "SiGe with P on 1.56% of the Si sites (3.7×10²⁰ cm⁻³)", "series": ["Dopants on 1.56% of the Si sites of SiGe (3.7×10²⁰ cm⁻³)", "P on Si in SiGe"], "host": {"name": "SiGe", "space_group": "F-43m", "conventional_vectors_ang": {"a": [5.547, 0.0, 0.0], "b": [0.0, 5.547, 0.0], "c": [0.0, 0.0, 5.547]}, "about": "Its lattice was relaxed beforehand in our DFT code, with r²SCAN. It's an ordered model of an alloy whose real crystals are usually disordered.", "conduction_edge_at": "0.83 of the way from Γ to X", "valence_edge_at": "Γ"}, "cell": {"about": "One neutral dopant in a periodic cell with the undoped lattice, so the dopants form an ordered array, all of them substitutional, with no pairs, clusters or compensating defects. It doesn't show whether so much can be dissolved, or how much of it would be active in a real sample. In particular, one neutral dopant can't form a negative DX centre by taking another's electron.", "formula": "Ge64Si63P", "nearest_dopants_apart_ang": 15.7, "vectors_ang": [[0.0, 11.094, 11.094], [11.094, 0.0, 11.094], [11.094, 11.094, 0.0]]}, "structure": {"method": "r²SCAN in VASP 6.6.1 (our patched build), on a k-mesh of 3×3×3, through Γ, with our own optimiser. PBEsol first relaxed 6 starts with no symmetry in a cell of 64 atoms: the dopant on its site, with its neighbours moved out or in, with a bond broken in either of two ways, and shaken. r²SCAN then relaxed the lowest few there, each with the symmetry that it nearly had, and the best once more with no symmetry and a bond stretched. The lowest, and up to three others that might be lower at this concentration, were then relaxed in this cell. A form with less symmetry is taken only if it's lower by about 0.03 eV. In r²SCAN, a dopant whose valence differs from the replaced atom's began with a moment, and unless one is given lost it, or was lower without it. A hybrid's own relaxation, which wasn't run, might trap a carrier that this leaves free.", "site": "Si site, beside 4 Ge", "point_group": "-43m", "keeps_the_site's_symmetry": true, "dopant's_move_ang": 0.0, "bonds_ang": ["Ge 2.419", "Ge 2.419", "Ge 2.419", "Ge 2.419"], "the_replaced_atom's_bonds_ang": ["Ge 2.402", "Ge 2.402", "Ge 2.402", "Ge 2.402"], "atoms_near_the_dopant_ang": ["P 0.000 0.000 0.000", "Ge 1.396 -1.396 1.396", "Ge 1.396 1.396 -1.396", "Ge -1.396 -1.396 -1.396", "Ge -1.396 1.396 1.396", "Si 2.774 2.774 0.019", "Si -2.774 -2.774 0.019", "Si 2.774 0.019 2.774", "Si -0.019 -2.774 2.774", "Si -2.774 0.019 -2.774", "Si -0.019 2.774 -2.774", "Si 0.018 2.774 2.774", "Si -2.774 -0.018 2.774", "Si -2.774 2.774 -0.018", "Si 0.018 -2.774 -2.774", "Si 2.774 -0.018 -2.774", "Si 2.774 -2.774 -0.018"]}, "lattice_strain": {"method": "r²SCAN in VASP 6.6.1 (our patched build): the doped cell's stress, less the undoped cell's and corrected for the plane waves' cutoff and the forces left on its atoms, over the host's stiffness. This is the strain that would free the cell, to first order, averaged over the dopant's orientations. It includes the free carriers' own effect. The bands below are at the undoped lattice, and the gap's further change is the undoped host's under this strain, in r²SCAN.", "known_error": "Against measured lattices, for 17 dopants in Si, Ge, diamond, GaAs, GaSb and two oxides, the median error in the strain over the dopants' density was 0.25 Å³, or 9%, with every sign right, which passed our check. In those oxides, Nb's in SrTiO₃ was 1% too large, and Sn's in In₂O₃ 37% too small. It has no layered host.", "mean_linear_strain_percent": -0.035, "linear_strain_over_the_dopants'_density_ang3": -0.94, "gap's_further_change_eV": -0.002}, "bands": {"method": "Each method is a self-consistent run in VASP 6.6.1 (our patched build) on the structure above, with a Gaussian smearing of 0.08 eV and no spin–orbit coupling. Our own script unfolds its orbitals by projecting them on the host's Bloch states. A doped cell's band edge is where most of the weight of the host's edge state has gone, so the dopant's own states may lie in the gap beyond it. Where the dopant splits degenerate states, an edge or valley is the mean of those that fold onto one k-point of the cell. Changes are from the same cell with no dopant, and an edge's own shift is against the mean potential at the cores of the host's atoms beyond the dopant's neighbours. A share on an atom is that of the weight within all the atoms' spheres. Carriers count as free where over half of their orbital (or 35%, if that gives a whole number of them) lies on the host's few states nearest the edge, or nearly all on its nearest dozen, and the edge itself holds some. Two filled orbitals that share one such state evenly count as one. The plane waves reach 330 eV, with the PAW files Ge_GW, P_GW and Si_GW. The undoped host's Fermi surface for that many carriers comes from fine k-meshes of its primitive cell, in the same method, at 0 K, and gives the rigid bands' values. The unfolded band's shift and slope at 2 pairs of k-points then give the values with the dopant, and those with the same carriers in a uniform background in its place. Those points lie away from the array's Bragg planes, on HSE06's surface for the nearest of 0.5, 1, 2 or 3 carriers in the cell. An ordered array also slows an orbital just by mixing in the host's states that it folds nearby, as a random alloy wouldn't. So the slope is divided by that which the same mixture of up to 14 of the nearest would have in the rigid bands. The Fermi level and the edges keep the array's repulsion between those states, except among nearly level ones, whose mean is taken. The optical mass is ne²/ε₀ωp², with ωp unscreened, so a measured plasma edge lies lower by about √ε∞. It has no enhancement by phonons. None of these functionals has the carriers' dynamical screening, which narrows a real doped crystal's gap, and only the hybrid has part of their exchange. The array folds host states near the conduction edge onto each other, and the dopant's self-consistent potential mixes them. The scattering potential is the root-mean-square matrix element between those that first become nearly level, about 0.04 eV from the edge and 0.57 Å⁻¹ apart, times the cell's volume. Where a second band is nearly level at the same wavevector, the mean includes the element with it too, which may be zero by symmetry. In the Born approximation the rate of scattering between them goes as its square. It isn't a mobility, and says nothing of scattering between other states. It's left out where the dopant mixes them strongly with further levels.", "known_error": "The masses missed our check against measured plasma energies: for 10 pairs of host and dopant, HSE06's median error was 32%, and the meta-GGAs' 19 to 34%. In HSE06, Mo in In₂O₃ got no mass, and counts as a miss. P in Ge was within 1%, Sn in In₂O₃ about 10% too light, C in GaAs 45% too heavy, and Nb in SrTiO₃ 65% too light. Two labs' masses for Al in ZnO themselves differ by a factor of 1.8. The rise of the absorption edge, or of the Fermi level over the valence edge, missed our check: for 10 donors in oxides and GaN, HSE06's was always above the measured one, by a median of 0.24 eV, or 82%, and the meta-GGAs' by 0.23 to 0.29 eV. It had the right order in 39 of the 41 pairs of one lab's samples that differ by over 0.05 eV. The gap's narrowing by carriers missed our check: for Si in β-Ga₂O₃ and Zn in GaAs, HSE06 gave only about 12% of that inferred from measurements, and the meta-GGAs about 5%. In our tests on F in ZnO and Al in Si, a cutoff of 620 eV with finer grids moved the meta-GGAs' change of gap, Fermi level and mass by at most 1%. For Al in 54 atoms of Si, a finer k-mesh moved HSE06's by 3%, 1% and under 1%. The array's shape matters. For 147 dopants in two shapes of cell, scaled to one concentration, r²SCAN's change of gap differed by a median of 0.012 eV (28% of it), and for one in ten by over 0.04 eV, or more than its own size. Between two shapes of cell, for 120 donors and acceptors in r²SCAN, the dopant's effect on the Fermi level differed by a median of 0.006 eV (2% of its depth), and for one in ten by over 0.04 eV (9%). Its effect on the mass differed by under 4% of the mass for nine in ten.", "HSE06, a screened hybrid": {"k_mesh": "2×2×2, through Γ", "spin": "It was run without spin.", "outcome": "Each dopant gives 1 free electron to the host's conduction band, or 3.7×10²⁰ cm⁻³.", "undoped_gap_eV": 1.092, "gap_change_eV": -0.019, "conduction_edge": {"shift_eV": -0.045, "weight_kept_percent": 97, "on_the_dopant_percent": 3.1}, "valence_edge": {"shift_eV": -0.026, "weight_kept_percent": 99, "on_the_dopant_percent": 0.6}, "next_valleys": [{"band": "conduction", "at": "L", "from_the_edge_when_undoped_eV": 0.427, "change_eV": -0.03}], "free_electrons": {"with_the_dopant": {"fermi_level_above_the_conduction_edge_eV": 0.143, "fermi_level_above_the_valence_edge_eV": 1.216, "optical_mass_in_electron_masses": 0.332, "unscreened_plasma_energy_eV": 1.23}, "undoped_in_a_uniform_background": {"gap_change_eV": -0.015, "fermi_level_above_the_conduction_edge_eV": 0.156, "optical_mass_in_electron_masses": 0.321, "unscreened_plasma_energy_eV": 1.25}, "undoped_with_rigid_bands": {"fermi_level_above_the_conduction_edge_eV": 0.155, "optical_mass_in_electron_masses": 0.323, "unscreened_plasma_energy_eV": 1.25, "states_at_the_fermi_level_per_eV_cm3": 3.6e+21}}, "band_at_the_fermi_surface": {"slope_over_the_undoped_band's": 0.97, "at_each_pair_of_k_points": [0.97, 0.97], "with_only_the_seven_nearest_put_down_to_the_array": 0.94, "with_the_array's_own_slowing": 0.86, "weight_kept_percent": 85, "on_the_dopant_percent": 5.4, "mostly_in_its_shell": "s", "on_the_replaced_atom_when_undoped_percent": 0.7}, "scattering_potential_for_electrons_eV_ang3": 4.0}, "r²SCAN, a meta-GGA": {"k_mesh": "5×5×5, through Γ", "spin": "It was run without spin.", "outcome": "Each dopant gives 1 free electron to the host's conduction band, or 3.7×10²⁰ cm⁻³.", "undoped_gap_eV": 0.774, "gap_change_eV": -0.012, "conduction_edge": {"shift_eV": -0.038, "weight_kept_percent": 97, "on_the_dopant_percent": 3.3}, "valence_edge": {"shift_eV": -0.026, "weight_kept_percent": 99, "on_the_dopant_percent": 0.6}, "next_valleys": [{"band": "conduction", "at": "L", "from_the_edge_when_undoped_eV": 0.421, "change_eV": -0.039}], "free_electrons": {"with_the_dopant": {"fermi_level_above_the_conduction_edge_eV": 0.136, "fermi_level_above_the_valence_edge_eV": 0.898, "optical_mass_in_electron_masses": 0.343, "unscreened_plasma_energy_eV": 1.21}, "undoped_in_a_uniform_background": {"gap_change_eV": -0.004, "fermi_level_above_the_conduction_edge_eV": 0.15, "optical_mass_in_electron_masses": 0.33, "unscreened_plasma_energy_eV": 1.24}, "undoped_with_rigid_bands": {"fermi_level_above_the_conduction_edge_eV": 0.15, "optical_mass_in_electron_masses": 0.33, "unscreened_plasma_energy_eV": 1.24, "states_at_the_fermi_level_per_eV_cm3": 3.7e+21}, "rigid_bands'_change_with_spin_orbit_coupling": {"fermi_level's_depth_eV": 0.0, "optical_mass_percent": 0}}, "band_at_the_fermi_surface": {"slope_over_the_undoped_band's": 0.96, "at_each_pair_of_k_points": [0.96, 0.97], "with_only_the_seven_nearest_put_down_to_the_array": 0.92, "with_the_array's_own_slowing": 0.85, "weight_kept_percent": 84, "on_the_dopant_percent": 5.8, "mostly_in_its_shell": "s", "on_the_replaced_atom_when_undoped_percent": 0.7}, "scattering_potential_for_electrons_eV_ang3": 9.0}, "TASK, a meta-GGA made for band gaps": {"k_mesh": "5×5×5, through Γ", "spin": "It was run without spin.", "outcome": "Each dopant gives 1 free electron to the host's conduction band, or 3.7×10²⁰ cm⁻³.", "undoped_gap_eV": 1.105, "gap_change_eV": -0.022, "conduction_edge": {"shift_eV": -0.05, "weight_kept_percent": 96, "on_the_dopant_percent": 3.7}, "valence_edge": {"shift_eV": -0.028, "weight_kept_percent": 99, "on_the_dopant_percent": 0.6}, "next_valleys": [{"band": "conduction", "at": "L", "from_the_edge_when_undoped_eV": 0.541, "change_eV": -0.021}], "free_electrons": {"with_the_dopant": {"fermi_level_above_the_conduction_edge_eV": 0.134, "fermi_level_above_the_valence_edge_eV": 1.217, "optical_mass_in_electron_masses": 0.334, "unscreened_plasma_energy_eV": 1.23}, "undoped_in_a_uniform_background": {"gap_change_eV": -0.013, "fermi_level_above_the_conduction_edge_eV": 0.148, "optical_mass_in_electron_masses": 0.32, "unscreened_plasma_energy_eV": 1.26}, "undoped_with_rigid_bands": {"fermi_level_above_the_conduction_edge_eV": 0.148, "optical_mass_in_electron_masses": 0.32, "unscreened_plasma_energy_eV": 1.26, "states_at_the_fermi_level_per_eV_cm3": 3.6e+21}}, "band_at_the_fermi_surface": {"slope_over_the_undoped_band's": 0.96, "at_each_pair_of_k_points": [0.95, 0.96], "with_only_the_seven_nearest_put_down_to_the_array": 0.91, "with_the_array's_own_slowing": 0.84, "weight_kept_percent": 82, "on_the_dopant_percent": 6.3, "mostly_in_its_shell": "s", "on_the_replaced_atom_when_undoped_percent": 0.7}, "scattering_potential_for_electrons_eV_ang3": 20.0}, "LAK, a meta-GGA made for gaps and bonding": {"k_mesh": "5×5×5, through Γ", "spin": "It was run without spin.", "outcome": "Each dopant gives 1 free electron to the host's conduction band, or 3.7×10²⁰ cm⁻³.", "undoped_gap_eV": 1.111, "gap_change_eV": -0.014, "conduction_edge": {"shift_eV": -0.041, "weight_kept_percent": 96, "on_the_dopant_percent": 3.5}, "valence_edge": {"shift_eV": -0.027, "weight_kept_percent": 99, "on_the_dopant_percent": 0.6}, "next_valleys": [{"band": "conduction", "at": "L", "from_the_edge_when_undoped_eV": 0.451, "change_eV": -0.031}], "free_electrons": {"with_the_dopant": {"fermi_level_above_the_conduction_edge_eV": 0.13, "fermi_level_above_the_valence_edge_eV": 1.227, "optical_mass_in_electron_masses": 0.351, "unscreened_plasma_energy_eV": 1.2}, "undoped_in_a_uniform_background": {"gap_change_eV": -0.001, "fermi_level_above_the_conduction_edge_eV": 0.145, "optical_mass_in_electron_masses": 0.335, "unscreened_plasma_energy_eV": 1.23}, "undoped_with_rigid_bands": {"fermi_level_above_the_conduction_edge_eV": 0.145, "optical_mass_in_electron_masses": 0.335, "unscreened_plasma_energy_eV": 1.23, "states_at_the_fermi_level_per_eV_cm3": 3.9e+21}}, "band_at_the_fermi_surface": {"slope_over_the_undoped_band's": 0.95, "at_each_pair_of_k_points": [0.95, 0.96], "with_only_the_seven_nearest_put_down_to_the_array": 0.91, "with_the_array's_own_slowing": 0.82, "weight_kept_percent": 80, "on_the_dopant_percent": 6.4, "mostly_in_its_shell": "s", "on_the_replaced_atom_when_undoped_percent": 0.7}, "scattering_potential_for_electrons_eV_ang3": 11.0}, "agreement": "The methods agree on the number of free carriers. At the undoped lattice the gap narrows in HSE06, r²SCAN, TASK and LAK. Against the rigid bands', the optical mass changes by no more than 8% in HSE06, r²SCAN, TASK and LAK."}, "run_times": ["PBEsol relaxation of a doped cell in VASP, 6 runs (64 atoms): 155 to 340 s each on 8 vCPUs (AMD EPYC).", "r²SCAN relaxation of a doped cell in VASP (64 atoms): 531 s on 16 vCPUs (AMD EPYC).", "r²SCAN relaxation of a doped cell in VASP, 2 runs (64 to 128 atoms): 960 to 1,100 s each on 32 vCPUs (AMD EPYC).", "r²SCAN bands of the doped cell in VASP (128 atoms): 1,167 s on 32 vCPUs (AMD EPYC).", "r²SCAN stress of the doped cell in VASP (128 atoms): 2,416 s on 32 vCPUs (AMD EPYC).", "r²SCAN stress of the undoped cell in VASP (128 atoms): 1,662 s on 32 vCPUs (AMD EPYC).", "r²SCAN bands of the undoped cell in VASP (128 atoms): 1,209 s on 32 vCPUs (AMD EPYC).", "r²SCAN bands of the undoped cell with carriers in a uniform background in VASP (128 atoms): 1,164 s on 32 vCPUs (AMD EPYC).", "TASK bands of the doped cell in VASP (128 atoms): 749 s on 32 vCPUs (AMD EPYC).", "TASK bands of the undoped cell in VASP (128 atoms): 1,168 s on 32 vCPUs (AMD EPYC).", "TASK bands of the undoped cell with carriers in a uniform background in VASP (128 atoms): 940 s on 32 vCPUs (AMD EPYC).", "LAK bands of the doped cell in VASP (128 atoms): 1,718 s on 32 vCPUs (AMD EPYC).", "LAK bands of the undoped cell in VASP (128 atoms): 1,206 s on 32 vCPUs (AMD EPYC).", "LAK bands of the undoped cell with carriers in a uniform background in VASP (128 atoms): 1,810 s on 32 vCPUs (AMD EPYC).", "HSE06 bands of the doped cell in VASP (128 atoms): 16,154 s on 32 vCPUs (Intel Xeon).", "HSE06 bands of the undoped cell in VASP (128 atoms): 9,021 s on 32 vCPUs (Intel Xeon).", "HSE06 bands of the undoped cell with carriers in a uniform background in VASP (128 atoms): 10,440 s on 32 vCPUs (AMD EPYC)."]}